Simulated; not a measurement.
{"material": "amorphous SiO₂/largely crystalline HfO₂ with an oxide layer of 50% Ge and 50% Zr", "family": "dipole layers between amorphous silica and largely crystalline hafnia", "design": {"dopant": "Ge", "codopant": "Zr", "share": 50}, "added_cations_1e14_per_cm2": {"Ge": 3.63, "Zr": 3.63}, "method": "Learned potentials made this structure. NEP89 quenched the two films, and PET-MAD relaxed them, and then, with every mass set to 25 u, melted the middle of the stack at 5000 K, held it at 3200 K for 4.5 ps, cooled it to 1400 K in 9 ps and then to 100 K, and relaxed it. r²SCAN at 500 eV (PAW, Γ point, dipole correction) then relaxed it for up to 12 steps, towards 0.12 eV/Å. Atoms tagged 0 stayed where the potentials put them, and those tagged 2 moved as one body. The undoped stacks' and crystalline oxides' values were calculated beforehand in the DFT code, with the same PAW files. A threshold shift is the vacuum step of a blank, which is the same stack with a layer of HfO₂, less this stack's.", "check_against_measurements": "This method missed its check: for six elements, differences between mean shifts were 0.32 V off, where 0.25 was allowed and predicting no change gives 0.44. That supports a large change's direction, and not its size. The other quantities are unchecked. No measured shift was compared for Ge. No measured shift was compared for Zr.", "limits": "There is no silicon channel, gate metal or fixed charge, and the layer was put at the interface by hand. The potentials have no explicit long-range electrostatics. PET-MAD's energies favour large dipoles more than r²SCAN's do, so it probably exaggerates differences between layers. The slab's free faces can set its gap. The melt's height is fixed by an assumed volume for each oxide, which the added thickness mostly repeats.", "note": "This is one small glass. Its step scatters from glass to glass by 0.6 to 1.2 V, depending on the layer, so only the mean of many is a prediction. A state's shares are as the DFT code divides it among the atoms, and another division would give other shares.", "zero_of_the_shifts": "The blank only adds HfO₂ to HfO₂, which should shift nothing, yet its vacuum step lies 0.26 ± 0.05 V from that of the stack with no layer, for an unknown cause. So the zero of these shifts is unsure by about that much, and those from the blank were mostly more negative than the measured ones. This layer's mean shift is negative from the blank and positive from the stack with no layer, so the calculation doesn't show which way it moves a threshold.", "threshold_shift_of_all_cells_V": {"mean": -0.046, "standard_error": 0.062, "cells": 127, "mean_from_the_stack_with_no_layer": 0.218}, "r2SCAN": {"vacuum_step_hafnia_less_silica_eV": -1.933, "slab_gap_eV": 4.128, "highest_filled_state_shares": {"Si": 0.0, "O": 0.95, "Hf": 0.05, "Zr": 0.0, "Ge": 0.0}, "lowest_empty_state_shares": {"Si": 0.0, "O": 0.38, "Hf": 0.61, "Zr": 0.01, "Ge": 0.0}, "threshold_shift_V": 0.317, "largest_force_left_eV_per_angstrom": 0.101, "dopants": {"Ge": {"effective_coordination_number": 3.97, "oxygen_bond_angstrom": 1.746, "share_of_its_oxygens_on_Si": 0.25, "share_of_its_oxygens_on_Hf": 0.44}, "Zr": {"effective_coordination_number": 4.67, "oxygen_bond_angstrom": 2.047, "share_of_its_oxygens_on_Si": 0.28, "share_of_its_oxygens_on_Hf": 0.5}}, "Si_O_Si_bridges": 42, "oxygens_on_one_Si": 12, "O_O_bonds": 0}, "structure_from_the_learned_potentials": {"cell_angstrom": [10.5, 10.5, 29.0], "elements": "Si O Si O O O O O O Si O O O O Si Si O Si O Si O O O O Si O Si Si O O Si O O Si Si Si O O O Si O Si O O O Si Si Si Si O O O O O O O O O O O Si Si O O Si O O Si O O O O Hf O O O O O O O O O O O Hf Hf Hf O Hf O O O O O Hf Hf O O Hf O Hf O O O Hf O O O O Hf Hf O O Hf O O O O Hf Hf O O Hf Hf O O Hf O O Hf O O O Hf Hf O O O Hf O Hf O Hf O Zr O O Zr Ge O O O O O Zr Ge Zr Ge O O O O Ge O O O O O", "tags": "111010101100101011100001100001100000100110101101111001101110001000011100111121222112111212221112212122221211222122212111211211122111122112212222111111111111111111111111", "positions_angstrom": [[5.041, 9.852, 11.36], [0.513, 0.397, 10.188], [1.137, 9.363, 10.28], [9.895, 1.526, 6.068], [6.63, 2.486, 12.215], [2.95, 8.216, 5.345], [3.257, 9.062, 17.079], [3.954, 6.67, 8.77], [6.035, 8.977, 17.808], [7.6, 2.326, 13.516], [7.539, 0.433, 5.299], [5.524, 9.154, 5.27], [4.424, 3.652, 16.251], [8.316, 4.594, 7.711], [7.749, 9.124, 11.163], [4.426, 3.384, 8.593], [3.987, 9.872, 12.617], [7.255, 4.153, 8.9], [0.012, 3.773, 10.827], [0.412, 2.685, 6.61], [1.203, 8.597, 7.257], [1.874, 0.763, 8.235], [1.94, 2.366, 6.194], [7.584, 5.176, 10.102], [8.294, 6.239, 11.067], [10.326, 4.081, 6.045], [7.068, 9.426, 5.74], [8.041, 10.284, 8.34], [0.317, 2.795, 8.239], [2.057, 2.428, 10.295], [1.477, 3.339, 11.514], [9.375, 7.399, 7.291], [2.1, 6.208, 6.84], [9.219, 7.242, 5.673], [4.06, 9.236, 6.0], [2.875, 1.327, 7.045], [2.783, 1.014, 17.954], [3.12, 4.274, 8.265], [8.546, 5.795, 5.348], [3.725, 7.977, 15.968], [4.911, 8.731, 10.201], [1.636, 7.568, 6.067], [7.693, 7.648, 10.549], [5.764, 4.244, 8.24], [7.176, 2.714, 9.712], [5.976, 2.281, 10.74], [8.265, 1.59, 6.176], [3.902, 8.321, 9.001], [0.63, 5.314, 10.579], [4.685, 3.142, 10.206], [7.74, 10.152, 9.905], [0.289, 7.352, 5.14], [3.415, 0.221, 6.001], [9.911, 6.256, 10.986], [2.533, 9.006, 9.517], [9.588, 9.929, 8.004], [7.93, 6.06, 12.627], [5.303, 0.794, 10.683], [9.008, 9.237, 12.137], [7.849, 1.303, 7.755], [10.303, 8.498, 8.054], [2.657, 5.803, 8.314], [1.296, 5.878, 9.214], [7.112, 9.356, 7.372], [8.732, 4.411, 6.167], [4.313, 8.902, 7.551], [8.168, 8.371, 5.139], [1.051, 1.672, 9.271], [1.408, 8.943, 11.791], [0.061, 8.338, 9.626], [4.19, 2.051, 7.691], [7.878, 3.098, 5.674], [4.44, 10.221, 18.232], [1.186, 5.892, 20.053], [8.062, 3.232, 19.592], [10.286, 5.574, 14.457], [0.75, 4.314, 23.86], [5.709, 3.758, 18.529], [4.251, 4.315, 23.86], [0.751, 9.564, 23.861], [9.503, 1.905, 21.851], [2.842, 0.238, 14.854], [9.417, 0.361, 18.427], [7.751, 9.562, 23.86], [7.644, 9.952, 18.681], [4.002, 4.862, 17.879], [6.078, 7.32, 19.608], [4.252, 9.563, 23.86], [2.602, 7.544, 19.849], [6.002, 9.88, 22.041], [6.0, 1.907, 21.851], [9.502, 9.88, 22.04], [0.626, 7.537, 16.567], [4.227, 8.75, 19.708], [2.936, 3.185, 14.404], [2.501, 8.413, 23.431], [4.248, 7.123, 23.798], [6.462, 6.42, 17.758], [9.502, 3.163, 23.433], [9.64, 5.332, 18.087], [4.252, 5.748, 22.33], [7.754, 4.314, 23.861], [7.754, 7.122, 23.801], [4.253, 1.873, 23.807], [7.732, 4.872, 18.287], [2.501, 4.632, 22.042], [4.318, 1.043, 20.052], [0.131, 9.715, 14.155], [9.502, 4.627, 22.038], [6.002, 3.163, 23.434], [9.502, 8.412, 23.432], [0.568, 3.156, 19.222], [0.752, 7.121, 23.805], [4.253, 0.501, 22.335], [2.496, 7.159, 21.847], [7.452, 8.66, 20.065], [0.752, 1.872, 23.806], [6.702, 1.71, 14.759], [6.02, 2.504, 16.572], [0.064, 9.042, 17.617], [2.503, 1.91, 21.852], [7.362, 5.825, 20.136], [9.582, 1.813, 19.754], [2.502, 3.165, 23.435], [8.565, 8.621, 17.373], [6.284, 1.107, 18.241], [2.432, 1.997, 19.724], [6.003, 4.631, 22.042], [6.002, 7.156, 21.849], [6.24, 2.323, 19.854], [7.744, 9.386, 14.78], [3.17, 3.693, 19.249], [7.709, 0.841, 20.287], [7.753, 0.498, 22.333], [0.751, 5.75, 22.331], [1.797, 2.558, 15.877], [1.176, 8.661, 19.196], [7.752, 1.872, 23.803], [0.753, 0.5, 22.334], [7.636, 3.546, 16.778], [7.754, 5.747, 22.331], [9.505, 7.156, 21.849], [6.002, 8.413, 23.43], [2.503, 9.884, 22.043], [7.037, 7.954, 16.104], [2.706, 5.082, 14.425], [1.832, 5.02, 17.41], [1.372, 6.02, 15.563], [2.051, 0.92, 16.322], [4.411, 2.045, 13.732], [8.252, 3.708, 13.96], [3.724, 6.544, 16.7], [7.707, 6.292, 15.318], [4.197, 6.144, 19.686], [1.957, 9.366, 13.587], [8.594, 5.404, 14.109], [5.01, 0.339, 14.364], [8.985, 10.018, 13.707], [2.573, 7.828, 14.761], [8.746, 1.205, 13.283], [1.949, 4.937, 11.51], [0.637, 0.036, 16.544], [0.666, 4.864, 18.732], [0.807, 0.846, 20.281], [6.456, 9.501, 12.112], [1.676, 2.663, 12.928], [5.124, 8.457, 15.269], [4.916, 0.666, 16.307]]}, "structure_after_r2SCAN": {"cell_angstrom": [10.5, 10.5, 29.0], "elements": "Si O Si O O O O O O Si O O O O Si Si O Si O Si O O O O Si O Si Si O O Si O O Si Si Si O O O Si O Si O O O Si Si Si Si O O O O O O O O O O O Si Si O O Si O O Si O O O O Hf O O O O O O O O O O O Hf Hf Hf O Hf O O O O O Hf Hf O O Hf O Hf O O O Hf O O O O Hf Hf O O Hf O O O O Hf Hf O O Hf Hf O O Hf O O Hf O O O Hf Hf O O O Hf O Hf O Hf O Zr O O Zr Ge O O O O O Zr Ge Zr Ge O O O O Ge O O O O O", "tags": "111010101100101011100001100001100000100110101101111001101110001000011100111121222112111212221112212122221211222122212111211211122111122112212222111111111111111111111111", "positions_angstrom": [[5.061, 9.886, 11.362], [0.521, 0.401, 10.194], [1.139, 9.363, 10.281], [9.895, 1.526, 6.068], [6.638, 2.506, 12.223], [2.95, 8.216, 5.345], [3.239, 9.259, 17.084], [3.954, 6.67, 8.77], [6.007, 9.181, 17.817], [7.614, 2.42, 13.527], [7.539, 0.433, 5.299], [5.524, 9.154, 5.27], [4.405, 3.844, 16.246], [8.316, 4.594, 7.711], [7.771, 9.164, 11.165], [4.426, 3.384, 8.593], [4.014, 9.985, 12.626], [7.256, 4.182, 8.902], [0.025, 3.786, 10.838], [0.412, 2.685, 6.61], [1.203, 8.597, 7.257], [1.874, 0.763, 8.235], [1.94, 2.366, 6.194], [7.579, 5.218, 10.1], [8.293, 6.279, 11.067], [10.326, 4.081, 6.045], [7.068, 9.426, 5.74], [8.041, 10.284, 8.34], [0.317, 2.795, 8.239], [2.062, 2.427, 10.303], [1.498, 3.368, 11.51], [9.375, 7.399, 7.291], [2.1, 6.208, 6.84], [9.219, 7.242, 5.673], [4.06, 9.236, 6.0], [2.875, 1.327, 7.045], [2.744, 1.199, 17.955], [3.12, 4.274, 8.265], [8.546, 5.795, 5.348], [3.712, 8.163, 15.983], [4.901, 8.757, 10.211], [1.636, 7.568, 6.067], [7.734, 7.697, 10.533], [5.764, 4.244, 8.24], [7.201, 2.749, 9.722], [5.997, 2.309, 10.738], [8.265, 1.59, 6.176], [3.903, 8.323, 9.002], [0.629, 5.327, 10.574], [4.692, 3.151, 10.207], [7.749, 10.188, 9.908], [0.289, 7.352, 5.14], [3.415, 0.221, 6.001], [9.913, 6.262, 11.013], [2.529, 8.997, 9.515], [9.588, 9.929, 8.004], [7.892, 6.155, 12.626], [5.346, 0.816, 10.675], [9.024, 9.314, 12.144], [7.849, 1.303, 7.755], [10.303, 8.498, 8.054], [2.657, 5.803, 8.314], [1.289, 5.887, 9.207], [7.112, 9.356, 7.372], [8.732, 4.411, 6.167], [4.313, 8.902, 7.551], [8.168, 8.371, 5.139], [1.053, 1.674, 9.272], [1.422, 8.953, 11.797], [0.062, 8.338, 9.628], [4.19, 2.051, 7.691], [7.878, 3.098, 5.674], [4.41, 10.424, 18.235], [1.155, 6.11, 20.055], [8.027, 3.445, 19.581], [10.229, 5.744, 14.48], [0.718, 4.573, 23.863], [5.68, 3.968, 18.536], [4.219, 4.573, 23.863], [0.719, 9.822, 23.864], [9.471, 2.164, 21.854], [2.836, 0.378, 14.853], [9.402, 0.55, 18.449], [7.719, 9.821, 23.863], [7.614, 10.155, 18.68], [3.994, 5.062, 17.885], [6.048, 7.54, 19.61], [4.22, 9.821, 23.863], [2.581, 7.748, 19.84], [5.97, 10.139, 22.044], [5.968, 2.166, 21.854], [9.47, 10.138, 22.043], [0.6, 7.734, 16.582], [4.201, 8.959, 19.715], [2.939, 3.371, 14.437], [2.468, 8.671, 23.434], [4.216, 7.381, 23.801], [6.438, 6.626, 17.766], [9.47, 3.422, 23.436], [9.617, 5.528, 18.105], [4.22, 6.006, 22.333], [7.721, 4.572, 23.864], [7.722, 7.38, 23.804], [4.221, 2.132, 23.81], [7.709, 5.076, 18.292], [2.469, 4.89, 22.045], [4.287, 1.264, 20.058], [0.162, 9.846, 14.144], [9.47, 4.886, 22.041], [5.97, 3.421, 23.437], [9.47, 8.67, 23.434], [0.536, 3.366, 19.224], [0.719, 7.38, 23.807], [4.221, 0.759, 22.338], [2.464, 7.417, 21.85], [7.413, 8.889, 20.074], [0.72, 2.131, 23.809], [6.717, 1.834, 14.785], [6.003, 2.693, 16.564], [0.023, 9.23, 17.635], [2.471, 2.169, 21.855], [7.338, 6.054, 20.14], [9.55, 2.027, 19.756], [2.469, 3.423, 23.438], [8.527, 8.792, 17.401], [6.251, 1.314, 18.24], [2.399, 2.202, 19.722], [5.971, 4.889, 22.045], [5.97, 7.414, 21.852], [6.211, 2.531, 19.85], [7.787, 9.488, 14.787], [3.125, 3.897, 19.234], [7.677, 1.065, 20.285], [7.721, 0.756, 22.336], [0.719, 6.008, 22.334], [1.781, 2.718, 15.877], [1.168, 8.878, 19.199], [7.719, 2.13, 23.806], [0.721, 0.759, 22.337], [7.603, 3.748, 16.782], [7.722, 6.006, 22.334], [9.473, 7.414, 21.852], [5.969, 8.671, 23.433], [2.47, 10.142, 22.046], [7.021, 8.11, 16.112], [2.659, 5.258, 14.453], [1.813, 5.238, 17.411], [1.324, 6.216, 15.559], [2.029, 1.072, 16.308], [4.42, 2.227, 13.762], [8.235, 3.824, 13.952], [3.737, 6.751, 16.746], [7.658, 6.419, 15.332], [4.184, 6.34, 19.719], [1.978, 9.49, 13.563], [8.543, 5.529, 14.122], [4.987, 0.51, 14.37], [9.01, 10.118, 13.7], [2.565, 7.98, 14.783], [8.771, 1.31, 13.309], [1.965, 4.967, 11.488], [0.606, 0.202, 16.536], [0.654, 5.07, 18.734], [0.773, 1.074, 20.288], [6.469, 9.51, 12.108], [1.724, 2.747, 12.947], [5.111, 8.643, 15.282], [4.879, 0.861, 16.313]]}, "run_times": ["melt and quench of 2 cells with the learned potential PET-MAD, 64 runs (168 atoms): 2,109 to 6,136 s each on 4 vCPUs (AMD EPYC, Intel Xeon).", "r²SCAN relaxation, 128 runs (168 atoms): 109 to 1,569 s each on 16 vCPUs (AMD EPYC, Intel Xeon).", "HSE06 single point, 4 runs (168 atoms): 424 to 1,477 s each on 16 vCPUs (AMD EPYC, Intel Xeon)."]}